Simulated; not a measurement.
{"formula": "ZnNi2AsO6", "space_group": "P1", "property": "electric field gradients and quadrupole couplings", "method": {"name": "r²SCAN+U (U = 2.4 eV on Ni)", "program": "our DFT code", "known_error": "In our tests on 74 crystals, none a known magnet or with a U, 83 quadrupole couplings lay typically 10% from the measured ones, but small ones can be far off, and in four salts with nearly degenerate d orbitals Fe's Mössbauer splittings were mostly 1.6 to 3 times too large."}, "notes": ["The gradients are for atoms at rest. Vzz is the tensor's principal value of largest size. A coupling is the size of eQVzz/h, for the isotope's tabulated quadrupole moment Q (Stone, IAEA, INDC(NDS)-0833, 2021). A site's number counts its element's sites in the structure's order.", "The gradients are those of the magnetic state, whose order, uneven filling of the orbitals or slight distortion can give a site a gradient or an asymmetry that the structure's symmetry forbids. Where it makes a site's atoms differ, the largest is given. An NQR line leaves out the hyperfine field of that order, which would split it.", "The remaining notes are on the crystal's structure and ground state.", "In our tests on oxides of divalent Mn or Ni, the gap in r²SCAN with a U was mostly too narrow, by up to 1.8 eV.", "r²SCAN+U can choose the wrong magnetic order, or give one to a crystal that really has none."], "caution": "Some of these results are doubtful; see the notes after them.", "values": {"sites": {"Zn": {"Vzz_1e21_V_per_m2": 4.4, "asymmetry": 0.17, "isotope": "67Zn", "quadrupole_coupling_size_MHz": 13.0, "highest_NQR_line_MHz": 3.87}, "Ni1": {"Vzz_1e21_V_per_m2": -6.96, "asymmetry": 0.19, "isotope": "61Ni", "quadrupole_coupling_size_MHz": 27.2, "highest_NQR_line_MHz": 13.7}, "Ni2": {"Vzz_1e21_V_per_m2": -1.88, "asymmetry": 0.15, "isotope": "61Ni", "quadrupole_coupling_size_MHz": 7.35, "highest_NQR_line_MHz": 3.69}, "As": {"Vzz_1e21_V_per_m2": 3.52, "asymmetry": 0.4, "Vzz_axis": "towards a neighbouring O", "isotope": "75As", "quadrupole_coupling_size_MHz": 26.5, "highest_NQR_line_MHz": 13.6}, "O1": {"Vzz_1e21_V_per_m2": -11.4, "asymmetry": 0.6, "isotope": "17O", "quadrupole_coupling_size_MHz": 7.05, "highest_NQR_line_MHz": 1.99}, "O2": {"Vzz_1e21_V_per_m2": -9.11, "asymmetry": 0.15, "isotope": "17O", "quadrupole_coupling_size_MHz": 5.64, "highest_NQR_line_MHz": 1.68}, "O3": {"Vzz_1e21_V_per_m2": -9.86, "asymmetry": 0.64, "isotope": "17O", "quadrupole_coupling_size_MHz": 6.1, "highest_NQR_line_MHz": 1.71}, "O4": {"Vzz_1e21_V_per_m2": 7.89, "asymmetry": 0.7, "isotope": "17O", "quadrupole_coupling_size_MHz": 4.88, "highest_NQR_line_MHz": 1.36}, "O5": {"Vzz_1e21_V_per_m2": 11.2, "asymmetry": 0.54, "isotope": "17O", "quadrupole_coupling_size_MHz": 6.94, "highest_NQR_line_MHz": 1.98}, "O6": {"Vzz_1e21_V_per_m2": -9.39, "asymmetry": 0.19, "isotope": "17O", "quadrupole_coupling_size_MHz": 5.81, "highest_NQR_line_MHz": 1.73}}}, "structure": {"cell": {"a": 4.888, "b": 4.946, "c": 5.302, "alpha": 116.77, "beta": 90.06, "gamma": 118.56}, "sites": [["Zn", "1a", 0, 0, 0], ["Ni", "1a", 0.213, 0.4283, 0.6292], ["Ni", "1a", 0.7256, 0.4585, 0.1721], ["As", "1a", 0.5263, 0.0507, 0.5714], ["O", "1a", 0.1585, 0.6006, 0.3846], ["O", "1a", 0.3258, 0.2523, 0.8356], ["O", "1a", 0.422, 0.2279, 0.3734], ["O", "1a", 0.6029, 0.9461, 0.845], ["O", "1a", 0.7815, 0.9437, 0.3626], ["O", "1a", 0.9125, 0.5119, 0.8295]], "relaxed_in": "r²SCAN+U (U = 2.4 eV on Ni)", "starting_structure": "a calculated one from the Alexandria database"}, "ground_state": {"method": "r²SCAN+U", "program": "our DFT code", "energy_above_hull_meV_per_atom": 43, "magnetic_order": "antiferromagnetic"}, "notes_on_the_results": {"notes": ["By Löwdin's projections, As's p orbital along the axis of Vzz holds 0.67 electrons, and the two across it 0.67 each on average. These counts move charge from anions to cations, so they compare only between sites with like neighbours, and to about 0.03 electron. In our tests an imbalance of under 0.2 electron followed the gradient poorly.", "The gradient at Ni1 and Ni2 is less sure than the known error says. In our repeats of gradients over 0.3 × 10²¹ V/m² that passed our other checks, our DFT code's and VASP's sizes differed by over a quarter at 17 of 48 sites of Ni and 12 of 44 of Ir, against 4% of all others.", "The remaining notes are on the crystal's structure and ground state.", "The electrons with a U may settle in several states, and this is the lowest that a search found in this cell."]}, "run_times": {"this_property": ["Our DFT code, r²SCAN+U single point with electric field gradients (20 atoms, 224 k-points, spin-polarised): 65 s on 16 vCPUs (AMD EPYC).", "Our DFT code, r²SCAN+U single point (20 atoms, 224 k-points, spin-polarised): 81 s on 16 vCPUs (AMD EPYC).", "Together these used 39 vCPU-minutes."]}}